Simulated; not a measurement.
{"formula": "PdGeSe3", "space_group": "C2/m", "property": "lattice thermal conductivity", "of": {"temperature_K": 300}, "method": {"name": "the phonons' Boltzmann equation with three-phonon, four-phonon and isotope scattering, and wave-like tunnelling between branches, on forces from r²SCAN+rVV10", "program": "The DFT code, phono3py 4.13 and FourPhonon 1.3, with our own scripts for the force constants", "known_error": "In our test of r²SCAN+rVV10 near 300 K on 14 crystals of layers or chains, and none of molecules, it was typically a factor of 1.4 from the measured value, and mostly too high."}, "notes": ["The crystal is taken as perfectly ordered, and any mixing of its elements on one kind of site, as in a solid solution, would usually lower the conductivity, and greatly if their masses differ widely.", "The conductivity is a mean over directions, for the perfect lattice as it is at 0 K, whether or not that survives to this temperature.", "The force constants were fitted to the forces in 142 randomly displaced supercells, with Born charges found by perturbation theory with r²SCAN.", "Across weak bonds the value is the least sure: in three layered crystals, other random supercells moved it by 11 to 24%, and the ratio of the best direction to the worst by up to 37%.", "The strongest bonds set the cubic forces' share, which says little of a loosely held atom.", "The carriers' medians are weighted by the heat that each mode carries, and that of the free path needn't be the product of the other two. These medians follow whichever modes still carry the heat, so more scattering can raise them.", "The carriers' speed along a direction is only its part that way, and the figures that name no direction are of the mean.", "Branches are counted from the lowest at each wavevector.", "The phonons' mesh has 1,190 wavevectors, and a listed mode's share of the heat is that of all its equivalent wavevectors together. The modes nearest Γ also stand for the longer waves that the mesh misses, so their shares, and those of the lowest frequencies, depend on the mesh.", "Tunnelling between branches is in the conductivity, and is left out of the shares of the heat and of the medians.", "The grains' walls are taken to scatter every phonon. The values by axis within one grain include tunnelling.", "An element's sites are numbered in the order in which the structure lists them.", "Wavevectors q are in the reciprocal axes of the conventional cell."], "caution": "The crystal's structure or ground state is in some doubt; see the notes after the results.", "structure": {"cell": {"a": 14.754, "b": 3.635, "c": 9.47, "beta": 105.66}, "sites": [["Pd", "4i", 0.1146, 0, 0.4709], ["Ge", "4i", 0.4139, 0, 0.1922], ["Se", "4i", 0.1306, 0, 0.9727], ["Se", "4i", 0.3179, 0, 0.3577], ["Se", "4i", 0.42, 0, 0.7094]], "relaxed_in": "r²SCAN+rVV10", "starting_structure": "a calculated one from the Open Quantum Materials Database"}, "values": {"conductivity_W_per_m_K": 7.3, "conductivity_by_axis_W_per_m_K": {"a": 1.1, "b": 20, "c": 1.1}, "isotopically_pure_conductivity_W_per_m_K": 7.7, "conductivity_in_100_nm_grains_W_per_m_K": 4.9, "conductivity_by_axis_within_one_100_nm_grain_W_per_m_K": {"a": 0.69, "b": 13, "c": 0.73}, "frequency_below_which_heat_is_carried_in_100_nm_grains_cm-1": {"50%": 65, "90%": 115}, "percent_of_heat_by_the_lowest_three_branches_in_100_nm_grains": 38, "lattice_thermal_diffusivity_mm2_per_s": 4.6, "isochoric_heat_capacity_MJ_per_m3_K": 1.59, "heat_carriers": {"median_free_path_nm": 37, "median_speed_km_per_s": 2.0, "median_lifetime_ps": 16, "percent_of_heat_capacity_that_carries_half_the_heat": 4.2}, "heat_carriers_along_the_best_direction": {"median_speed_km_per_s": 2.1, "median_lifetime_ps": 14, "percent_of_heat_capacity_that_carries_half_the_heat": 3.9}, "heat_carriers_along_the_worst_direction": {"median_speed_km_per_s": 0.76, "median_lifetime_ps": 27, "percent_of_heat_capacity_that_carries_half_the_heat": 0.61}, "frequency_below_which_heat_is_carried_cm-1": {"50%": 54, "90%": 109}, "percent_of_heat_by_frequency_cm-1": {"0 to 20": 9, "20 to 40": 28, "40 to 60": 19, "60 to 80": 16, "80 to 100": 12, "100 to 120": 10, "120 to 140": 3, "over 140": 3}, "percent_of_heat_by_branch": {"1": 12, "2": 19, "3": 17, "4": 6, "5": 5, "6": 6, "7 to 30": 35}, "modes_that_carry_the_most_heat": [{"branch": 3, "at": "q = (1/5, 1/17, 0)", "equivalent_wavevectors": 4, "frequency_cm-1": 26, "speed_km_per_s": 4.1, "lifetime_ps": 71, "percent_of_heat": 1.9}, {"branch": 3, "at": "q = (0, 1/17, 0)", "equivalent_wavevectors": 2, "frequency_cm-1": 25, "speed_km_per_s": 4.4, "lifetime_ps": 81, "percent_of_heat": 1.5}, {"branch": 3, "at": "q = (1/5, 1/17, −1/7)", "equivalent_wavevectors": 4, "frequency_cm-1": 27, "speed_km_per_s": 4.0, "lifetime_ps": 53, "percent_of_heat": 1.3}, {"branch": 3, "at": "q = (0, 1/17, 1/7)", "equivalent_wavevectors": 4, "frequency_cm-1": 28, "speed_km_per_s": 3.9, "lifetime_ps": 40, "percent_of_heat": 0.9}, {"branch": 3, "at": "q = (2/5, 1/17, −1/7)", "equivalent_wavevectors": 4, "frequency_cm-1": 29, "speed_km_per_s": 3.5, "lifetime_ps": 45, "percent_of_heat": 0.7}, {"branch": 3, "at": "q = (2/5, 1/17, 0)", "equivalent_wavevectors": 4, "frequency_cm-1": 29, "speed_km_per_s": 3.4, "lifetime_ps": 44, "percent_of_heat": 0.6}, {"branch": 2, "at": "q = (0, 1/17, 0)", "equivalent_wavevectors": 2, "frequency_cm-1": 11, "speed_km_per_s": 2.3, "lifetime_ps": 110, "percent_of_heat": 0.6}, {"branch": 3, "at": "q = (1/5, 1/17, 1/7)", "equivalent_wavevectors": 4, "frequency_cm-1": 29, "speed_km_per_s": 3.5, "lifetime_ps": 34, "percent_of_heat": 0.5}], "heat_capacity_weighted_anharmonic_linewidth_percent_of_frequency": 0.81, "cubic_forces_at_classical_thermal_displacements_percent_of_harmonic": 17, "four_phonon_percent_of_heat_carrying_phonons_scattering": 15, "tunnelling_percent_of_conductivity": 1}, "ground_state": {"method": "r²SCAN+rVV10", "program": "dft", "energy_above_hull_meV_per_atom": 0, "magnetic_order": "none"}, "notes_on_the_results": {"notes": ["The conductivity would be 29% higher without four-phonon scattering, and 19% lower in the relaxation-time approximation.", "Our own correction for the longest sound waves, which phono3py's mesh samples poorly, gives 5% of the conductivity.", "By the fitted force constants, the lowest optical mode at Γ is 36 cm⁻¹, with 70% of its kinetic energy on Se (41% on Se3 and 28% on Se2), 16% on Ge and 14% on Pd; and the lowest mode of the waves that double the cell, at the zone-boundary point q = (1, 0, 0), is 16 cm⁻¹, moving the atoms mostly along c, with 57% of its kinetic energy on Se (21% on Se1 and 19% on Se3), 26% on Pd and 17% on Ge. Under 40 cm⁻¹ the fit can be off by tens of cm⁻¹, and can hide a weak instability. A mode can be low because its atoms are heavy, so these shares needn't show which atom is held most loosely.", "A separate calculation of its harmonic spectrum, by frozen waves, found no imaginary mode at its own wavevectors.", "The remaining notes are on the crystal's structure and ground state.", "The crystal's relaxation moved far from the starting structure.", "At its size, the gap in r²SCAN+rVV10 is typically 20 to 40% too narrow, by our tests, and can be under half the real one."]}, "run_times": {"this_property": ["Drawing of randomly displaced supercells: 2 s on 4 vCPUs (AMD EPYC).", "r²SCAN+rVV10 single point, 128 runs: from 9 s (40 atoms, 2×2×2 k-mesh) to 45 s (50 atoms, 18 k-points) on 16 vCPUs, summing to 40 min.", "r²SCAN+rVV10 single point, 18 runs (30 atoms, 2×2×2 k-mesh): 26 to 31 s each on 4 vCPUs (AMD EPYC), summing to 8.6 min.", "r²SCAN DFPT permittivity and Born charges with their ground state (10 atoms, 120 k-points, further k-points of its own for the field's response): 43 s on 16 vCPUs (AMD EPYC).", "phono3py and FourPhonon, phonon Boltzmann transport with three-phonon scattering and randomly sampled four-phonon processes, after a fit of force constants to given forces (10 atoms, 1,190 three-phonon q-points): 8.5 min on 16 vCPUs (AMD EPYC).", "Together these used 14 vCPU-hours."]}}